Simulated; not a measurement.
{"subject": "Diffusion of Hf along the coincidence interface of Cu(111) with N-terminated WC-type TaN(0001)", "series": ["Solutes and the host's own atoms diffusing along the coincidence interface of Cu(111) with N-terminated WC-type TaN(0001), in which the moving element changes", "Diffusion of Hf along interfaces of Cu (fcc), in which the liner or cap changes"], "method": "Plane-wave PAW r²SCAN, at a cutoff of 510 eV, with no spin–orbit coupling, zero-point energy, tunnelling or entropy. The periodic cell has 147 sites and one defect, 8.8 Å from its images. Its size is fixed, as are the atoms at its second interface, 14.0 Å away through the Cu and 9.9 Å on the other side. The perfect crystal's cell has 108 sites, and meshes that are about as dense. A learned potential proposed the defect's forms and the hops between them, some of several atoms at once, from 4.5 Å into the Cu, where heights are negative, to 1.0 Å beyond the interface. The guest wasn't tried on the sites of the TaN or inside that, where it may lie lower. An optimiser of ours then relaxed on r²SCAN's forces the forms that might be lowest, and the forms and saddles of the lowest routes, aiming at 0.03 eV/Å, on 6 k-points and with a Gaussian smearing of 0.25 eV. Those runs had no spin. It passed by those of the host's hops that the potential, corrected by the case's DFT results, put about 0.3 eV or more under their route's top. Hops in which atoms pass from site to site in a ring round the cell were left out. Each relaxed hop was traced from end to end, in steps that move no atom by more than about 1 Å, so a short one may have no points but its ends and its top. No frequencies were calculated. Each energy is a single point on 35 k-points, with a search for lower electronic states, extrapolated from a smearing of 0.15 eV. There the program solves a few k-points and interpolates to the rest, and the search's trials take a coarser mesh. The other methods are such single points on r²SCAN's deciding structures, on 35 k-points, scaled to their own volume of Cu: PBEsol (480 eV, lengths × 0.9964) and RPBE (480 eV, lengths × 1.0269). Lengths, charges and moments are r²SCAN's. A route is a chain of hops that carries Hf on without end, at least partly along the named direction, and its migration barrier is its highest point over that defect's lowest form. A guest and its vacancy or extra atom travel together, within about half the cell's width, so routes on which they part are left out. Each activation energy counts from the lowest state in its own cell, so where the interface binds the mover it can have a higher one than the crystal and still carry more. An activation energy adds the cost of forming that defect from the lowest state of Hf in the same cell, with the host's atoms taken from or given to the perfect crystal.", "known_errors": "In random cases without a gap, a second search, twice as hard and on another potential, changed the easiest direction's value by 0.03 eV on average (2% of the mean value), and by over 0.1 eV in 4 of 32, and the other direction's by 0.02 eV on average (1% of the mean value), and by over 0.1 eV in 3 of 32. In tests, mostly of metals' grain boundaries, a new search in a cell of about twice the area changed the easiest direction's value by 0.15 eV on average (8% of the mean value), and by over 0.1 eV in 7 of 12, and the other direction's by 0.13 eV on average (6% of the mean value), and by over 0.1 eV in 3 of 11. One ordered boundary or interface at 0 K isn't a real one, which is more disordered and has many routes.", "lab_check": "This sort missed its lab check, of activation energies along wires' interfaces. Differences between liners or caps were off by 0.39 eV, or 128% of their measured size. Real liners and caps are often amorphous, and ours are crystals.", "clean_interface": {"method": "r²SCAN", "surface_cells_of_wire_and_partner": [4, 3], "angle_between_their_shortest_lattice_vectors_deg": 30.0, "wire_strain_percent": 0, "partner_principal_strains_percent": [-0.6, -0.6], "wire_thickness_A": 14.0, "partner_thickness_A": 9.9, "wire_atoms_in_a_full_layer": 12, "wire_atoms_added_at_the_interface": 0, "wires_outer_layers": [{"atoms": 12, "spacing_from_the_partners_first_layer_A": 1.65}], "pairs_across_the_interface": {"Cu-N": {"shortest_A": 1.88, "within_2.44_A": {"pairs_per_nm2": 31.6, "mean_A": 2.1}}, "Cu-Ta": {"shortest_A": 2.92, "within_3.62_A": {"pairs_per_nm2": 40.6, "mean_A": 3.34}}}, "work_of_parting_one_layer_within_the_wire_J_m2": 3.32, "found_by": "learned potentials' searches over translations and the number of the wire's atoms, with the lowest forms relaxed in r²SCAN. The orientation and termination were chosen, and the interface was kept sharp."}, "doubts": ["Some of these results are doubtful; see the notes after them."], "in_the_perfect_crystal": [{"defect": "Hf on a site", "searched": {"PET-MAD": {"starts": 5, "forms": 1}, "r²SCAN": {"forms": 1}}, "forms": [{"form": "A", "Hf": {"neighbours_A": {"Cu": [2.62, 2.62, 2.62, 2.62, 2.62, 2.62, 2.62, 2.62, 2.62, 2.62, 2.62, 2.62]}, "next_atom_beyond_those_A": 3.56, "Voronoi_volume_A3": 12.7, "from_the_nearest_Cu_site_A": 0.0, "Bader_charge_e": 1.55}, "over_the_lowest_form_eV": {"r²SCAN": 0.0}}], "lowest_form_over_the_lowest_state_of_Hf_here_eV": {"r²SCAN": 0.0, "PBEsol": 0.0, "RPBE": 0.0}}, {"defect": "Hf in place of Cu, with one Cu vacancy", "searched": {"PET-MAD": {"starts": 20, "forms": 6, "paths": 10}, "r²SCAN": {"forms": 2, "paths": 2, "further_tops_looked_at": 1}}, "forms": [{"form": "A", "Hf": {"neighbours_A": {"Cu": [2.57, 2.57, 2.57, 2.57, 2.62, 2.62, 2.71, 2.71, 2.71, 2.71, 2.78]}, "next_atom_beyond_those_A": 3.29, "Voronoi_volume_A3": 14.3, "from_the_nearest_Cu_site_A": 0.28, "Bader_charge_e": 1.59}, "emptiest_Cu_site_before_it_was_emptied": {"neighbours_A": {"Cu": [2.53, 2.53, 2.53, 2.53, 2.53, 2.53, 2.53, 2.53, 2.53, 2.53, 2.53, 2.53]}, "next_atom_beyond_those_A": 3.58, "Voronoi_volume_A3": 11.4}, "nearest_atom_to_that_site_now_A": 2.24, "Hf_to_that_A": 2.24, "over_the_lowest_form_eV": {"r²SCAN": 0.0}}, {"form": "B", "Hf": {"neighbours_A": {"Cu": [2.61, 2.62, 2.62, 2.62, 2.62, 2.62, 2.62, 2.63, 2.63, 2.63, 2.63, 2.63]}, "next_atom_beyond_those_A": 3.55, "Voronoi_volume_A3": 12.8, "from_the_nearest_Cu_site_A": 0.02, "Bader_charge_e": 1.55}, "emptiest_Cu_site_before_it_was_emptied": {"neighbours_A": {"Cu": [2.53, 2.53, 2.53, 2.53, 2.53, 2.53, 2.53, 2.53, 2.53, 2.53, 2.53, 2.53]}, "next_atom_beyond_those_A": 3.58, "Voronoi_volume_A3": 11.4}, "nearest_atom_to_that_site_now_A": 2.43, "Hf_to_that_A": 4.36, "over_the_lowest_form_eV": {"r²SCAN": 0.16}}], "lowest_form_over_the_lowest_state_of_Hf_here_eV": {"r²SCAN": 0.95, "PBEsol": 1.04, "RPBE": 0.87}, "main_hops": [{"hop": 1, "between_forms": ["A", "A"], "atoms_that_move_A": [["Hf", 1.96]], "Hf_at_the_top": {"neighbours_A": {"Cu": [2.48, 2.49, 2.49, 2.49, 2.79, 2.79, 2.79, 2.79]}, "next_atom_beyond_those_A": 3.27, "Voronoi_volume_A3": 15.6, "Bader_charge_e": 1.63}, "top_over_its_two_ends_eV": {"r²SCAN": [0.41, 0.41]}, "top_over_the_lowest_form_eV": {"r²SCAN": 0.41}}, {"hop": 2, "between_forms": ["A", "B"], "atoms_that_move_A": [["Cu", 2.41]], "Cu_at_the_top": {"neighbours_A": {"Cu": [2.33, 2.34, 2.34, 2.35]}, "next_atom_beyond_those_A": 2.68, "Voronoi_volume_A3": 14.4, "Bader_charge_e": 0.01}, "top_over_its_two_ends_eV": {"r²SCAN": [0.69, 0.53]}, "top_over_the_lowest_form_eV": {"r²SCAN": 0.69}}], "lowest_route_in_any_direction": {"hops_in_a_repeat": 7, "repeat_A": 2.53, "highest_hop": 2, "migration_barrier_eV": {"r²SCAN": 0.69, "PBEsol": 0.7, "RPBE": 0.58}}}, {"defect": "Hf as an interstitial, or on a site beside an interstitial Cu atom", "not_calculated": "The learned potential put this defect's forms, and any routes that it found, over 1 eV above another's."}], "at_the_interface": [{"defect": "Hf on a site", "searched": {"PET-MAD": {"starts": 20, "forms": 4}, "r²SCAN": {"forms": 1}}, "forms": [{"form": "A", "Hf": {"height_A": -0.45, "neighbours_A": {"N": [2.06, 2.07, 2.16]}, "next_atom_beyond_those_A": 2.59, "Voronoi_volume_A3": 11.4, "from_the_nearest_Cu_site_A": 0.76, "Bader_charge_e": 1.98}, "over_the_lowest_form_eV": {"r²SCAN": 0.0}}], "lowest_form_over_the_lowest_state_of_Hf_here_eV": {"r²SCAN": 0.05, "PBEsol": 0.0, "RPBE": 0.04}}, {"defect": "Hf in place of Cu, with one Cu vacancy", "searched": {"PET-MAD": {"starts": 96, "forms": 63, "paths": 239}, "r²SCAN": {"forms": 10, "paths": 8, "further_tops_looked_at": 9}}, "forms": [{"form": "A", "Hf": {"height_A": -0.46, "neighbours_A": {"N": [2.04, 2.06, 2.16]}, "next_atom_beyond_those_A": 2.54, "Voronoi_volume_A3": 12.7, "from_the_nearest_Cu_site_A": 0.75, "Bader_charge_e": 2.03}, "emptiest_Cu_site_before_it_was_emptied": {"height_A": -0.77, "neighbours_A": {"N": [2.13, 2.14]}, "next_atom_beyond_those_A": 2.48, "Voronoi_volume_A3": 10.9}, "nearest_atom_to_that_site_now_A": 2.16, "Hf_to_that_A": 2.24, "over_the_lowest_form_eV": {"r²SCAN": 0.0}}, {"form": "B", "Hf": {"height_A": -0.46, "neighbours_A": {"N": [2.04, 2.06, 2.16]}, "next_atom_beyond_those_A": 2.54, "Voronoi_volume_A3": 12.6, "from_the_nearest_Cu_site_A": 0.75, "Bader_charge_e": 2.03}, "emptiest_Cu_site_before_it_was_emptied": {"height_A": -0.77, "neighbours_A": {"N": [2.13, 2.14]}, "next_atom_beyond_those_A": 2.48, "Voronoi_volume_A3": 10.9}, "nearest_atom_to_that_site_now_A": 2.16, "Hf_to_that_A": 2.22, "over_the_lowest_form_eV": {"r²SCAN": 0.04}}, {"form": "C", "Hf": {"height_A": -0.46, "neighbours_A": {"N": [2.06, 2.07, 2.15]}, "next_atom_beyond_those_A": 2.65, "Voronoi_volume_A3": 11.6, "from_the_nearest_Cu_site_A": 0.78, "Bader_charge_e": 1.99}, "emptiest_Cu_site_before_it_was_emptied": {"height_A": -0.77, "neighbours_A": {"N": [2.13, 2.14]}, "next_atom_beyond_those_A": 2.48, "Voronoi_volume_A3": 10.9}, "nearest_atom_to_that_site_now_A": 1.72, "Hf_to_that_A": 4.35, "host_atoms_well_off_their_sites": 1, "over_the_lowest_form_eV": {"r²SCAN": 0.24}}], "lowest_form_over_the_lowest_state_of_Hf_here_eV": {"r²SCAN": 0.0, "PBEsol": 0.08, "RPBE": 0.0}, "main_hops": [{"hop": 1, "between_forms": ["C", "A"], "atoms_that_move_A": [["Hf", 2.76], ["Cu", 2.71], ["Cu", 1.11], ["Cu", 1.1], ["Cu", 1.05], ["Cu", 0.95], ["Cu", 0.9], ["Cu", 0.9], ["Cu", 0.86], ["Cu", 0.8]], "Hf_at_the_top": {"height_A": -0.65, "neighbours_A": {"N": [1.99, 2.13]}, "next_atom_beyond_those_A": 2.5, "Voronoi_volume_A3": 14.0, "Bader_charge_e": 2.05}, "top_over_its_two_ends_eV": {"r²SCAN": [1.46, 1.69]}, "top_over_the_lowest_form_eV": {"r²SCAN": 1.69}}], "lowest_route_along_[-101]": {"highest_hop": 1, "migration_barrier_eV": {"r²SCAN": 1.69, "PBEsol": 1.64, "RPBE": 1.7}}, "lowest_route_along_[1-21]": {"highest_hop": 1, "migration_barrier_eV": {"r²SCAN": 1.69, "PBEsol": 1.64, "RPBE": 1.7}}}, {"defect": "Hf as an interstitial, or on a site beside an interstitial Cu atom", "not_calculated": "The learned potential put this defect's forms, and any routes that it found, over 1 eV above another's."}], "result": {"in the perfect crystal": {"carried_in_r²SCAN_by": "Hf in place of Cu, with one Cu vacancy", "activation_energy_eV": {"r²SCAN": 1.64, "PBEsol": 1.75, "RPBE": 1.45}}, "along [-101]": {"carried_in_r²SCAN_by": "Hf in place of Cu, with one Cu vacancy", "activation_energy_eV": {"r²SCAN": 1.69, "PBEsol": 1.72, "RPBE": 1.7}}, "along [1-21]": {"carried_in_r²SCAN_by": "Hf in place of Cu, with one Cu vacancy", "activation_energy_eV": {"r²SCAN": 1.69, "PBEsol": 1.72, "RPBE": 1.7}}, "segregation_energy_eV_negative_if_bound": {"r²SCAN": -3.11, "PBEsol": -2.96, "RPBE": -3.08}, "easiest_top_over_the_lowest_state_in_the_perfect_crystal_eV": {"r²SCAN": -1.42, "PBEsol": -1.23, "RPBE": -1.38}, "easiest_direction_less_the_perfect_crystal_eV": {"r²SCAN": 0.05, "PBEsol": -0.03, "RPBE": 0.25}, "agreement": "In RPBE the activation energy is higher along the interface. In r²SCAN and PBEsol the difference is within 0.05 eV of zero. They span 0.28 eV, or 112% of the largest.", "with_the_segregation_energy_counted": {"about": "That difference plus the segregation energy is the change in the activation energy of the flux of Hf, while it's dilute and in equilibrium with the perfect crystal. A strongly bound one soon fills its sites, and then gains less.", "easiest_direction_less_the_perfect_crystal_eV": {"r²SCAN": -3.06, "PBEsol": -2.98, "RPBE": -2.83}, "agreement": "The methods agree on the sign. In r²SCAN, PBEsol and RPBE that flux has a lower activation energy along the interface. They span 0.23 eV, or 8% of the largest."}, "log10_rates": {"about": "The common logarithm of (kT/h) exp(−E/kT), per second, with that activation energy as E. The prefactor is assumed, and entropies and correlation are left out, so it may be off by a few powers of ten.", "at_100_C": {"easiest direction": {"r²SCAN": -9.9, "PBEsol": -10.3, "RPBE": -10.1, "spread": 0.4}, "perfect crystal": {"r²SCAN": -9.3, "PBEsol": -10.7, "RPBE": -6.7, "spread": 4.0}}, "at_400_C": {"easiest direction": {"r²SCAN": 0.5, "PBEsol": 0.3, "RPBE": 0.4, "spread": 0.2}, "perfect crystal": {"r²SCAN": 0.9, "PBEsol": 0.0, "RPBE": 2.3, "spread": 2.3}}}}, "structures": {"of": "Hf in place of Cu, with one Cu vacancy, at the interface, relaxed in r²SCAN", "cell_A": [[7.5849, 4.3791, 0.0], [-7.5849, 4.3791, 0.0], [0.0, 0.0, 23.9352]], "interface_at_z_A": 11.97, "symbols": "Ta Ta Ta N N N Ta Ta Ta N N N Ta Ta Ta N N N Cu Cu Cu Cu Cu Cu Cu Cu Cu Cu Cu Cu N N N Ta Ta Ta N N N Ta Ta Ta N N N N N N Ta Ta Ta N N N Ta Ta Ta N N N N N N Ta Ta Ta N N N Ta Ta Ta N N N Cu Cu Cu Cu Cu Cu Cu Cu Cu Cu Cu Cu Cu Cu Cu Cu Cu Cu Cu Cu Cu Cu Cu Cu Cu Cu Cu Cu Cu Cu Cu Cu Cu Cu Cu Cu Cu Cu Cu Cu Cu Cu Cu Cu Cu Cu Cu Cu Cu Cu Cu Cu Cu Cu Cu Cu Cu Cu Cu Cu Cu Cu Cu Cu Cu Cu Cu Cu Cu Cu Hf", "lowest_form_A": [[-1.68, 2.92, 19.83], [3.37, 0.01, 19.83], [0.84, 1.46, 19.83], [1.68, 2.92, 20.98], [1.68, 0.0, 21.09], [-0.84, 1.46, 21.1], [-4.21, 7.3, 19.83], [0.84, 4.39, 19.83], [-1.69, 5.84, 19.83], [-0.84, 7.3, 20.98], [-0.84, 4.38, 21.09], [-3.37, 5.84, 21.1], [0.85, 7.3, 19.83], [5.9, 4.39, 19.83], [3.37, 5.84, 19.83], [4.21, 7.3, 20.98], [4.21, 4.38, 21.09], [1.68, 5.84, 21.1], [1.68, 2.92, 22.86], [2.97, 0.68, 22.65], [0.45, 0.78, 22.65], [-0.9, 2.92, 22.65], [-0.84, 7.3, 22.86], [0.45, 5.06, 22.65], [-2.08, 5.16, 22.65], [-3.43, 7.3, 22.65], [4.21, 7.3, 22.86], [5.5, 5.06, 22.65], [2.98, 5.16, 22.65], [1.63, 7.3, 22.65], [1.73, 2.81, 12.73], [1.71, -0.05, 12.78], [-0.85, 1.44, 12.79], [-1.67, 2.9, 13.99], [3.38, -0.05, 14.09], [0.82, 1.42, 14.02], [1.69, 2.9, 15.5], [1.68, -0.02, 15.52], [-0.84, 1.44, 15.5], [3.37, 2.9, 16.93], [3.37, -0.02, 16.94], [0.84, 1.44, 16.92], [1.68, 2.91, 18.34], [1.68, -0.01, 18.35], [-0.84, 1.45, 18.34], [-0.84, 7.25, 12.84], [-0.85, 4.37, 12.77], [-3.36, 5.77, 12.78], [-4.2, 7.28, 14.03], [0.85, 4.34, 14.0], [-1.68, 5.81, 14.04], [-0.84, 7.28, 15.51], [-0.83, 4.36, 15.5], [-3.37, 5.82, 15.52], [0.84, 7.28, 16.93], [0.84, 4.36, 16.92], [-1.68, 5.82, 16.93], [-0.84, 7.29, 18.34], [-0.84, 4.37, 18.34], [-3.37, 5.83, 18.35], [4.2, 7.28, 12.86], [4.18, 4.36, 12.78], [1.7, 5.82, 12.77], [0.84, 7.26, 14.04], [5.9, 4.35, 13.98], [3.37, 5.8, 14.02], [4.22, 7.27, 15.52], [4.22, 4.36, 15.5], [1.68, 5.81, 15.5], [5.9, 7.28, 16.92], [5.9, 4.36, 16.92], [3.37, 5.82, 16.93], [4.22, 7.29, 18.34], [4.22, 4.37, 18.34], [1.68, 5.83, 18.34], [2.95, 2.24, 0.84], [4.22, 0.08, 0.82], [1.68, 0.07, 0.77], [0.39, 2.26, 0.84], [-0.85, 1.59, 2.89], [-2.12, 3.79, 2.87], [0.41, 3.79, 2.86], [1.67, 1.59, 2.87], [0.42, 0.93, 4.93], [-0.86, 3.13, 4.92], [1.68, 3.13, 4.91], [2.94, 0.93, 4.93], [1.68, 0.26, 7.0], [0.4, 2.46, 6.95], [2.95, 2.46, 6.96], [4.18, 0.27, 7.0], [0.34, 4.0, 8.97], [1.65, 1.83, 8.98], [-0.82, 1.81, 9.07], [-2.15, 3.99, 9.04], [1.58, 3.5, 10.89], [-0.89, 3.31, 11.11], [0.42, 6.62, 0.84], [1.7, 4.46, 0.82], [-0.85, 4.45, 0.77], [-2.14, 6.64, 0.84], [-3.38, 5.97, 2.89], [-4.64, 8.17, 2.86], [-2.12, 8.17, 2.87], [-0.86, 5.97, 2.88], [-2.13, 5.31, 4.93], [-3.38, 7.5, 4.92], [-0.85, 7.5, 4.93], [0.4, 5.31, 4.93], [-0.88, 4.66, 6.96], [-2.12, 6.83, 6.99], [0.41, 6.83, 7.02], [1.67, 4.66, 6.97], [-2.07, 8.37, 9.0], [-0.86, 6.15, 9.07], [-3.41, 6.19, 9.08], [-4.64, 8.37, 8.99], [-0.86, 7.63, 11.0], [0.33, 5.48, 11.26], [-2.2, 5.51, 11.13], [-3.34, 7.88, 11.01], [5.48, 6.62, 0.84], [6.75, 4.46, 0.82], [4.21, 4.45, 0.77], [2.92, 6.64, 0.84], [1.68, 5.98, 2.9], [0.42, 8.16, 2.87], [2.94, 8.17, 2.88], [4.2, 5.97, 2.88], [2.94, 5.31, 4.93], [1.68, 7.49, 4.96], [4.2, 7.5, 4.94], [5.47, 5.31, 4.93], [4.22, 4.65, 6.97], [2.94, 6.82, 7.04], [5.46, 6.84, 7.0], [6.75, 4.65, 6.98], [2.91, 8.37, 9.09], [4.24, 6.12, 9.1], [1.67, 6.14, 9.13], [0.43, 8.39, 9.07], [4.21, 7.61, 11.01], [5.75, 5.47, 11.15], [2.98, 5.53, 11.22], [1.59, 7.57, 11.11], [2.61, 1.26, 11.51]], "top_of_the_easiest_route_A": [[-1.68, 2.92, 19.83], [3.37, 0.01, 19.83], [0.84, 1.46, 19.83], [1.68, 2.92, 20.98], [1.68, 0.0, 21.09], [-0.84, 1.46, 21.1], [-4.21, 7.3, 19.83], [0.84, 4.39, 19.83], [-1.69, 5.84, 19.83], [-0.84, 7.3, 20.98], [-0.84, 4.38, 21.09], [-3.37, 5.84, 21.1], [0.85, 7.3, 19.83], [5.9, 4.39, 19.83], [3.37, 5.84, 19.83], [4.21, 7.3, 20.98], [4.21, 4.38, 21.09], [1.68, 5.84, 21.1], [1.68, 2.92, 22.86], [2.97, 0.68, 22.65], [0.45, 0.78, 22.65], [-0.9, 2.92, 22.65], [-0.84, 7.3, 22.86], [0.45, 5.06, 22.65], [-2.08, 5.16, 22.65], [-3.43, 7.3, 22.65], [4.21, 7.3, 22.86], [5.5, 5.06, 22.65], [2.98, 5.16, 22.65], [1.63, 7.3, 22.65], [1.65, 2.92, 12.86], [1.62, 0.05, 12.82], [-0.85, 1.46, 12.77], [-1.72, 2.92, 14.01], [3.34, 0.03, 14.09], [0.8, 1.48, 14.07], [1.67, 2.93, 15.52], [1.65, 0.01, 15.53], [-0.87, 1.47, 15.51], [3.35, 2.93, 16.92], [3.35, 0.01, 16.94], [0.82, 1.47, 16.94], [1.68, 2.93, 18.34], [1.67, 0.0, 18.35], [-0.86, 1.47, 18.35], [-0.86, 7.32, 12.86], [-0.88, 4.39, 12.78], [-3.44, 5.77, 12.74], [-4.24, 7.3, 13.99], [0.81, 4.39, 14.01], [-1.73, 5.84, 14.0], [-0.87, 7.3, 15.51], [-0.87, 4.38, 15.5], [-3.39, 5.85, 15.51], [0.82, 7.3, 16.93], [0.83, 4.39, 16.92], [-1.7, 5.84, 16.92], [-0.86, 7.3, 18.34], [-0.85, 4.38, 18.34], [-3.38, 5.85, 18.35], [4.13, 7.37, 12.74], [4.22, 4.4, 12.76], [1.66, 5.87, 12.76], [0.82, 7.3, 14.03], [5.87, 4.39, 14.03], [3.33, 5.85, 14.0], [4.2, 7.3, 15.5], [4.19, 4.39, 15.5], [1.66, 5.84, 15.5], [5.88, 7.31, 16.92], [5.88, 4.39, 16.93], [3.35, 5.84, 16.92], [4.2, 7.3, 18.34], [4.2, 4.38, 18.34], [1.68, 5.84, 18.34], [3.01, 2.14, 0.82], [4.29, -0.0, 0.83], [1.74, -0.02, 0.77], [0.45, 2.17, 0.84], [-0.73, 1.42, 2.9], [-1.98, 3.61, 2.85], [0.54, 3.62, 2.88], [1.79, 1.41, 2.88], [0.58, 0.68, 4.97], [-0.67, 2.87, 4.94], [1.85, 2.85, 4.95], [3.11, 0.67, 4.93], [1.9, -0.07, 6.98], [0.63, 2.11, 7.05], [3.17, 2.09, 7.02], [4.48, -0.06, 6.9], [0.7, 3.6, 9.07], [1.97, 1.32, 9.13], [-0.62, 1.4, 9.18], [-1.78, 3.62, 8.99], [1.97, 2.84, 11.01], [0.52, 0.83, 11.22], [-0.41, 3.06, 11.28], [0.48, 6.53, 0.82], [1.76, 4.38, 0.84], [-0.78, 4.36, 0.77], [-2.07, 6.55, 0.84], [-3.26, 5.8, 2.89], [-4.52, 7.98, 2.87], [-2.0, 7.99, 2.89], [-0.72, 5.8, 2.87], [-1.91, 5.06, 4.91], [-3.2, 7.22, 4.94], [-0.67, 7.25, 4.95], [0.61, 5.06, 4.94], [-0.58, 4.32, 6.97], [-1.88, 6.49, 7.02], [0.66, 6.52, 7.01], [1.92, 4.3, 7.0], [-1.86, 7.89, 9.11], [-0.53, 5.77, 9.06], [-3.13, 5.69, 9.1], [-4.36, 7.92, 9.06], [-0.48, 7.21, 11.02], [-1.8, 5.05, 11.12], [-3.25, 6.99, 11.17], [5.54, 6.53, 0.82], [6.81, 4.38, 0.84], [4.27, 4.36, 0.77], [2.98, 6.55, 0.84], [1.8, 5.8, 2.89], [0.54, 8.0, 2.88], [3.06, 8.0, 2.86], [4.33, 5.79, 2.86], [3.12, 5.03, 4.9], [1.86, 7.25, 4.92], [4.39, 7.24, 4.89], [5.65, 5.05, 4.95], [4.44, 4.27, 6.98], [3.18, 6.44, 6.9], [5.71, 6.5, 6.99], [6.96, 4.31, 7.06], [3.32, 7.87, 8.82], [4.5, 5.68, 8.99], [2.01, 5.8, 9.07], [0.75, 7.98, 9.12], [4.92, 6.98, 10.92], [5.72, 4.77, 11.27], [3.3, 5.05, 11.1], [0.88, 5.2, 11.12], [2.81, -0.51, 11.32]]}, "notes_on_the_results": {"doubts": ["For Hf on a site, at the interface: in its lowest form the two sides have sheared by 0.5 Å, which one defect couldn't do to a wide interface, so its energy depends on the cell's coverage.", "For Hf in place of Cu, with one Cu vacancy, at the interface: its highest hop along [-101] moves 10 atoms at once, by 13.1 Å in all, in a cell only 8.8 Å wide, so its barrier may depend on that width.", "For Hf in place of Cu, with one Cu vacancy, at the interface: its highest hop along [1-21] moves 10 atoms at once, by 13.1 Å in all, in a cell only 8.8 Å wide, so its barrier may depend on that width."]}, "run_times": ["search for forms and paths on the learned potential PET-MAD, 19 runs (107 to 147 atoms): 3 to 3,339 s each on 8 vCPUs (AMD EPYC, Intel Xeon).", "search for forms and paths on the learned potential PET-MAD, 2 runs (146 to 148 atoms): 2,540 to 5,491 s each on 16 vCPUs (AMD EPYC).", "force constants on the learned potential PET-MAD, from which DFT's optimiser starts, 11 runs (146 to 147 atoms): 51 to 163 s each on 8 vCPUs (AMD EPYC, Intel Xeon).", "r²SCAN relaxations of forms, paths and saddles in the DFT code, 13 runs (146 to 147 atoms): 19 to 178 s each on one H100.", "r²SCAN single point, with a search for lower electronic states, in the DFT code, 11 runs (107 to 147 atoms): 38 to 71 s each on one H100.", "PBEsol stresses of the perfect crystal, for its lattice, in the DFT code (1 atoms): 4 s on 16 vCPUs (AMD EPYC).", "PBEsol single point, with a search for lower electronic states, in the DFT code, 8 runs (107 to 147 atoms): 22 to 37 s each on one H100.", "RPBE stresses of the perfect crystal, for its lattice, in the DFT code (1 atoms): 5 s on 16 vCPUs (AMD EPYC).", "RPBE single point, with a search for lower electronic states, in the DFT code, 8 runs (107 to 147 atoms): 24 to 42 s each on one H100.", "r²SCAN single point, with a search for lower electronic states, in the DFT code (147 atoms): 881 s on 16 vCPUs (AMD EPYC).", "PBEsol single point, with a search for lower electronic states, in the DFT code (147 atoms): 477 s on 16 vCPUs (AMD EPYC).", "RPBE single point, with a search for lower electronic states, in the DFT code (147 atoms): 590 s on 16 vCPUs (AMD EPYC).", "r²SCAN relaxations of forms, paths and saddles in the DFT code, 5 runs (107 to 108 atoms): 238 to 561 s each on 8 vCPUs (AMD EPYC 9755)."]}